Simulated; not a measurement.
{"formula": "BiCuO2", "space_group": "P2_1/m", "property": "relaxed structure and formation energy", "method": {"name": "r²SCAN+rVV10", "program": "dft", "known_error": "On layered crystals in our tests, it missed measured formation enthalpies by 0.08 eV per atom and volumes by 1.9% on average. Its competing phases and elements may have used any of our builds. Put on one zero, their energies agreed within 0.13 meV per atom in nine of ten, but about one magnetic run in fifty ended in another state."}, "notes": ["A learned potential took the relaxation's first steps, and DFT finished it. No distortion of lower symmetry was looked for, except any that an order of spins or orbitals brings, so the crystal may be unstable against one.", "The values with spin–orbit coupling rest on a further run, with no atom moved. All the others leave it out. In our tests on four compounds of Pb, formation energies lay 0.12 eV per atom below measured enthalpies on average without the coupling, and 0.03 below with it.", "The hull is built from a list of measured and predicted phases of these elements, in the same method. Most of those were relaxed by a learned potential and then loosely by DFT, which in a few left the potential's cell as it was.", "In our tests the cohesive energies of 22 transition metals missed by 0.4 eV per atom on average, and a compound carries its elements' errors in proportion.", "Without spin–orbit coupling, which lowers free atoms of Tl, Pb, Bi and Po, the cohesive energy is too high.", "A label such as O1 counts that element's sites, in the structure's order.", "The formation energy is relative to rhombohedral Bi, fcc Cu and O₂ molecules.", "The relaxed crystal is itself among the listed phases, one from the Materials Project.", "r²SCAN binds monovalent Cu in oxides too weakly against divalent Cu and the metal, by about 0.1 eV for each Cu atom in our test against measurement. So it makes Cu₂O unstable against CuO and Cu, though the real one is stable.", "r²SCAN+rVV10 puts Cu's and Ag's filled d levels too high, so such a compound's gap is typically 0.8 to 1.5 eV too narrow, and can close."], "caution": "Some of these results are doubtful; see the notes after them.", "values": {"formation_energy_eV_per_atom": -1.001, "energy_above_hull_meV_per_atom": 63, "cohesive_energy_eV_per_atom": 4.09, "band_gap_eV": 0.98, "gap_is_direct": false, "least_direct_gap_eV": 1.35, "density_g_per_cm3": 8.05, "volume_Å3_per_atom": 15.7, "magnetic_order": "none", "formation_energy_with_spin_orbit_eV_per_atom": -0.893, "band_gap_with_spin_orbit_eV": 0.91, "least_direct_gap_with_spin_orbit_eV": 1.27, "dimensions_of_bonding": 2, "is_polar": false, "nearest_neighbours_Å": {"Cu–O": 1.82, "Bi–O": 2.16}, "neighbours": {"Bi": "6 O at 2.16 to 2.71 Å", "Cu": "2 O at 1.82 Å (168° apart) and 2 Cu at 2.66 Å", "O1": "1 Cu at 1.82 Å and 3 Bi (2 at 2.25 and 1 at 2.71 Å)", "O2": "1 Cu at 1.82 Å and 3 Bi (1 at 2.16 and 2 at 2.47 Å)"}, "shortest_distances_of_other_pairs_Å": {"Bi–Cu": 3.37, "Bi–Bi": 3.56}, "lowest_mixture_of_other_formulas": [{"formula": "Bi2CuO4", "space_group": "P4/ncc", "share_of_atoms": 0.875, "formation_energy_eV_per_atom": -1.215, "structure_is_from": "the Materials Project"}, {"formula": "Cu", "share_of_atoms": 0.125}], "energy_above_that_mixture_meV_per_atom": 63}, "structure": {"cell": {"a": 6.019, "b": 3.559, "c": 6.624, "beta": 117.71}, "sites": [["Bi", "2e", 0.0864, 0.25, 0.2723], ["Cu", "2e", 0.4667, 0.25, 0.8393], ["O", "2e", 0.1248, 0.25, 0.6964], ["O", "2e", 0.7994, 0.25, 0.9205]], "relaxed_in": "r²SCAN+rVV10", "before_relaxation": {"source": "a calculated one from the Materials Project", "space_group": "P2_1/m", "cell": {"a": 6.068, "b": 3.572, "c": 6.633, "beta": 116.73}, "sites": [["Bi", "2e", 0.0779, 0.25, 0.2687], ["Cu", "2e", 0.471, 0.25, 0.8379], ["O", "2e", 0.1336, 0.25, 0.6977], ["O", "2e", 0.8003, 0.25, 0.9174]]}}, "notes_on_the_results": {"notes": ["Through its 6 O, Bi shares edges with 6 Bi. That count leaves out Cu.", "The strongest bonds, judged by their lengths, form layers, and the shortest contact between those is Bi–O at 2.71 Å.", "Learned potentials relaxed some other structures of this formula and put them higher, and DFT didn't calculate them, so one may still be lower. The nearest is in space group Immm, and is estimated to lie about 45 meV per atom higher.", "No moments survive from a start with parallel spins.", "The band gap is indirect, from a point near k = (0.5, 0.35, −0.5) to the zone-boundary point k = (0.5, 0, 0). The least direct gap lies at the zone-boundary point k = (0.5, 0, 0). Here k is in the reciprocal axes of the conventional cell."]}, "run_times": {"relaxation_and_ground_state": ["r²SCAN+rVV10 single point, 2 runs (8 atoms): 7 s (48 k-points) and 8 s (80 k-points, spin-polarised) on 4 vCPUs (AMD EPYC).", "r²SCAN+rVV10 relaxation, 2 runs (8 atoms): 15 s (80 k-points, 10 steps) and 16 s (288 k-points, 2 steps) on 4 vCPUs (Intel Xeon).", "r²SCAN+rVV10 single point with band energies (8 atoms, 80 k-points, bands at 153 k-points): 14 s on 16 vCPUs (Intel Xeon).", "r²SCAN+rVV10 single point with band energies, 2 runs (8 atoms, 80 k-points): 8 s (bands at 47 k-points) and 10 s (bands at 42 k-points) on 4 vCPUs (AMD EPYC).", "r²SCAN+rVV10+SOC single point with band energies (8 atoms, 48 k-points, bands at 15 k-points): 7 s on 16 vCPUs (AMD EPYC).", "Together these used 9.9 vCPU-minutes."]}}